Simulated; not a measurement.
{"formula": "Sr3CaIr2O9", "space_group": "P2_1/c", "property": "plasma frequency and Fermi velocity", "method": {"name": "r²SCAN", "program": "The DFT code and BoltzTraP2 26.3.1", "known_error": "In our tests on 28 metals, its plasma frequencies missed the measured ones by 13% in the median and were mostly too high, most of all in the magnets Fe and FeSn, at 1.7 and 2.6 times the measured."}, "notes": ["BoltzTraP2 interpolated the bands from 4061 irreducible k-points. The sums over the Fermi surface are at 300 K, without spin–orbit coupling. The plasma frequency is Drude's, unscreened. All electrons are taken to have one mean free path λ, which isn't calculated. Correlations that make electrons heavier are left out.", "These are the figures of the magnetic order that is given, and can change much with that order.", "The remaining notes are on the crystal's structure and ground state.", "Without a U, r²SCAN can turn an insulating oxide or halide with moments into a metal.", "The magnetic orders were compared without spin–orbit coupling, which is strong on Ir, and can change which is lowest.", "r²SCAN can give a metal moments that are too large, or that the real one lacks, and can choose the wrong order."], "caution": "The crystal's structure or ground state is in some doubt; see the notes after the results.", "values": {"plasma_frequency_eV": 1.5, "rms_fermi_velocity_1e5_m_per_s": 2.47, "resistivity_times_mean_free_path_1e-16_ohm_m2": 56.3, "lowest_plasma_frequency_eV": 0.7, "highest_plasma_frequency_eV": 1.81, "resistivity_times_mean_free_path_along_best_axis_1e-16_ohm_m2": 38.8, "resistivity_times_mean_free_path_along_worst_axis_1e-16_ohm_m2": 251, "spin_polarisation_of_current_percent": -100}, "structure": {"cell": {"a": 13.998, "b": 5.72, "c": 9.877, "beta": 89.95}, "sites": [["Sr", "4e", 0.0789, 0.034, 0.6686], ["Sr", "4e", 0.2521, 0.5342, 0.496], ["Sr", "4e", 0.4168, 0.0318, 0.3339], ["Ca", "2a", 0, 0, 0], ["Ca", "2b", 0.5, 0, 0], ["Ir", "4e", 0.1717, 0.5013, 0.8315], ["Ir", "4e", 0.3276, 0.0024, 0.665], ["O", "4e", 0.0712, 0.1971, 0.3986], ["O", "4e", 0.0947, 0.7308, 0.3744], ["O", "4e", 0.1147, 0.0125, 0.1559], ["O", "4e", 0.2255, 0.512, 0.0221], ["O", "4e", 0.2497, 0.2158, 0.7852], ["O", "4e", 0.2749, 0.7148, 0.7605], ["O", "4e", 0.3832, 0.2321, 0.0774], ["O", "4e", 0.4056, 0.6983, 0.0548], ["O", "4e", 0.4272, 0.0117, 0.799]], "relaxed_in": "r²SCAN", "starting_structure": "a measured one from the Crystallography Open Database"}, "ground_state": {"method": "r²SCAN", "program": "dft", "energy_above_hull_meV_per_atom": 6, "magnetic_order": "ferromagnetic", "kind_of_order_is_decided_in_this_method": false}, "notes_on_the_results": {"notes": ["The plasma frequency is 1.81 eV along b, 1.72 along c and 0.70 along a, with a root mean square of 1.50.", "The resistivity times λ is 38.8 × 10⁻¹⁶ Ω m² along b, 42.6 along c and 251 along a, with a harmonic mean of 56.3.", "The mean plasma frequency is 0.00 eV for the majority spin and 1.50 eV for the minority spin, which add in squares. In these sums the two spins have 0.00 and 0.19 states per eV and atom. With one relaxation time, the current's spin polarisation is 100%, in favour of the minority spin.", "The remaining notes are on the crystal's structure and ground state.", "The magnetic order is undecided, since the lowest states are too close to rank with confidence.", "By the formula's charges, its Ir has four 5d electrons, and in an octahedron spin–orbit coupling usually leaves such an ion with no moment (J = 0). So the real crystal may well have no moments on Ir, and no order of them. In our tests K₂OsBr₆ and Ba₂YIrO₆ kept their moments even with the coupling, though both are really non-magnetic (Warzanowski et al., doi:10.1103/PhysRevB.108.125120, 2023; and Hammerath et al., arXiv:1707.06027, 2017)."]}, "run_times": {"this_property": ["r²SCAN single point with band energies, 45 runs (60 atoms, 120 k-points, spin-polarised): from 2.2 min (bands at 33 k-points) to 14 min (bands at 160 k-points) on 16 vCPUs, summing to 4.5 h.", "BoltzTraP2, band interpolation and Boltzmann transport, 5 runs (60 atoms): from 4 s (22 bands, 33 irreducible k-points) to 17 s (24 bands, 1,491 irreducible k-points) on 4 vCPUs (AMD EPYC), summing to 39 s.", "BoltzTraP2, band interpolation and Boltzmann transport (60 atoms, 24 bands, 4,061 irreducible k-points): 62 s on 32 vCPUs (AMD EPYC).", "Together these used 73 vCPU-hours."]}}